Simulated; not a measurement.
{"formula": "SrAgBiTe3", "space_group": "P2_1/m", "property": "effective masses", "method": {"name": "r²SCAN+rVV10 without spin–orbit coupling or phonons, as the bare bands' conductivity masses, averaged over each edge's carriers at 300 K", "program": "The DFT code and BoltzTraP2 26.3.1", "known_error": "In our tests on two lead chalcogenides, of whose gaps spin–orbit coupling takes much, masses without it were about four times the measured ones or more."}, "notes": ["A carrier's mass is the harmonic mean over directions.", "The distance to the next band is the least at one k-point, among the states within 0.1 eV of the edge.", "Coordinates of k are in the reciprocal axes of the conventional cell.", "The remaining notes are on the crystal's structure and ground state.", "The ground state's two gaps alone don't show whether spin–orbit coupling has inverted the bands.", "r²SCAN+rVV10 puts Cu's and Ag's filled d levels too high, so such a compound's gap is typically 0.6 to 1.1 eV too narrow, and can close.", "With spin–orbit coupling a gap in r²SCAN+rVV10 is usually too narrow, unless the bands are inverted, so it needn't be nearer the real one than the gap without."], "caution": "Some of these results are doubtful; see the notes after them.", "values": {"electron_mass_mₑ": 0.28, "electron_masses_by_direction_mₑ": {"along b": 0.12, "at 3° from a": 0.38, "at 3° from the normal to the ab plane": 4.7}, "electron_density_of_states_mass_mₑ": 0.67, "effective_density_of_conduction_states_at_300_K_per_cm3": 1.4e+19, "conduction_bottom_at": "near k = (0.53, 0, −0.19)", "distance_to_the_next_conduction_band_eV": 0.23, "hole_mass_mₑ": 0.82, "hole_masses_by_direction_mₑ": {"along b": 0.29, "along a": 4.4, "normal to the ab plane": 41}, "hole_density_of_states_mass_mₑ": 2.5, "effective_density_of_valence_states_at_300_K_per_cm3": 9.8e+19, "valence_top_at": "Γ", "distance_to_the_next_valence_band_eV": 0.27}, "structure": {"cell": {"a": 9.059, "b": 4.463, "c": 9.834, "beta": 102.56}, "sites": [["Ag", "2e", 0.0741, 0.25, 0.0784], ["Sr", "2e", 0.1816, 0.25, 0.7528], ["Bi", "2e", 0.6704, 0.25, 0.6556], ["Te", "2e", 0.0989, 0.25, 0.3799], ["Te", "2e", 0.5717, 0.25, 0.3347], ["Te", "2e", 0.7482, 0.25, 0.9849]], "relaxed_in": "r²SCAN+rVV10", "starting_structure": "a calculated one from the Alexandria database"}, "ground_state": {"method": "r²SCAN+rVV10", "program": "dft", "energy_above_hull_meV_per_atom": 30, "magnetic_order": "none"}, "notes_on_the_results": {"notes": ["Spin–orbit coupling, which is left out, takes much of HSE06's gap, so the real masses may be far from these, and even several times lighter.", "Spin–orbit coupling may invert these bands, which would make these masses false."]}, "run_times": {"this_property": ["r²SCAN+rVV10 single point with band energies, 6 runs (12 atoms, 30 k-points): from 13 s (bands at 48 k-points) to 30 s (bands at 262 k-points) on 16 vCPUs (AMD EPYC), summing to 2.2 min.", "r²SCAN+rVV10 single point with band energies (12 atoms, 30 k-points, bands at 1 k-point): 19 s on 4 vCPUs (AMD EPYC).", "BoltzTraP2, band interpolation and Boltzmann transport (12 atoms, 5 bands, 710 irreducible k-points): 24 s on 4 vCPUs (AMD EPYC).", "Together these used 38 vCPU-minutes."]}}